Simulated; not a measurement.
{"formula": "LaMg8Pd4", "space_group": "I4/mmm", "property": "Bader charges", "method": {"name": "r²SCAN, with Bader's analysis of the density", "program": "our DFT code", "known_error": "In our tests on over 100 crystals, our DFT code's and VASP's mean charges of an element differed by 0.01 e in the median, and by about 0.3 e at most, in perchlorates, where our DFT code's match a calculation with all the electrons."}, "notes": ["Sites are numbered by element in the order of the structure's list, and are given only where an element's atoms differ by 0.05 e or more.", "A Bader charge is not an oxidation state: in a salt it's usually smaller, and in an alloy it also counts how the atoms share the space.", "Our own script averages the atoms' charges, and gives any maximum of the density on a bond between two like atoms of a non-metal or metalloid to those atoms.", "Electrons between the atoms, as in an electride, count as an atom's unless the density has a maximum there."], "structure": {"cell": {"a": 9.472, "c": 5.635}, "sites": [["La", "2a", 0, 0, 0], ["Mg", "8i", 0.3393, 0, 0], ["Mg", "8j", 0.2787, 0.5, 0], ["Pd", "8f", 0.25, 0.25, 0.25]], "relaxed_in": "r²SCAN", "starting_structure": "a calculated one from the Alexandria database"}, "values": {"mean_charges_e": {"La": 1.17, "Mg": 1.24, "Pd": -2.78}, "charges_of_unlike_sites_e": {"Mg1": 1.18, "Mg2": 1.31}, "mean_basin_volumes_Å3": {"La": 25.8, "Mg": 9.3, "Pd": 38.0}}, "ground_state": {"method": "r²SCAN", "program": "our DFT code", "energy_above_hull_meV_per_atom": 51, "magnetic_order": "none"}, "run_times": {"this_property": ["Our DFT code, r²SCAN single point with Bader charges (13 atoms, 360 k-points): 28 s on 4 vCPUs (AMD EPYC)."]}}